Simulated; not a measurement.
{"stack_from_the_bottom_up": "Ru(0001) | Cu3Al(100)", "subject": "The electrical resistance and the adhesion of a clean, sharp join of two conductors, as at the floor of a via in a chip's wiring.", "series": ["Sharp joins with Ru(0001) (what changes is the other conductor, and with it the match of the lattices)", "Sharp joins with Cu3Al(100) (what changes is the other conductor, and with it the match of the lattices)"], "method": {"structure": "Plane-wave PAW r²SCAN in our DFT code, at 0 K, with a smooth cutoff centred on 450 eV and no spin–orbit coupling. The slab has 40 atoms and 24 Å², with vacuum beyond it and a dipole correction. Its crystals share one plane lattice, at which each bulk was relaxed along the normal. Each lead's outer planes keep that bulk's spacing, and the upper ones move as one block. The rest was relaxed with 34 k-points in the plane and 0.2 eV of Gaussian smearing, without spin.", "search": "The learned potentials PET-MAD-XS and PET-MAD proposed forms, in 360 relaxations and short anneals. Those varied each crystal's translation and twin, and the number of each lead's atoms at its face (by whole formula units), which come from or go to its bulk. 2 of 2 independent searches ended within 0.01 J/m² of PET-MAD's lowest. r²SCAN relaxed 6 forms, and the lowest that kept both leads' crystals whole is given, whose start PET-MAD had put 0.12 J/m² over its own. The faces, their terminations and orientation, and the repeat were chosen, and not searched. The interfaces were kept sharp, so mixing and reaction weren't tried.", "resistance": "Landauer transmission at zero bias between two semi-infinite perfect crystals, from plane-wave PAW DFT in our DFT code, in r²SCAN, PBEsol and LAK (the meta-GGA of Lebeda, Aschebrock and Kümmel), all on one structure. The junction's potential comes from a slab of 84 atoms, with about 15 Å or more of each crystal, k-points that span 38 Å or more, a Gaussian smearing of 0.1 eV and no search for lower electronic states. Each crystal's potential comes from a bulk run of its own. The plane waves fade out smoothly around 450 eV in r²SCAN, 360 eV in PBEsol and 570 eV in LAK. The conductance per area, G, is averaged over the electrons' energies at 300 K, with the atoms at rest, and is summed over 182 inequivalent k-points in r²SCAN, on a fixed mesh of 20×18. With G₁ and G₂ the perfect crystals' ballistic conductances, the specific resistance is 1/G − (1/G₁ + 1/G₂)/2, a formula that takes the arriving electrons' directions to be randomised. 1 fΩ m² is 10⁻¹⁵ Ω m².", "adhesion": "The work of adhesion parts two materials. A bare lead is left with a perfect, pure face, for which any atoms come from or go to its bulk. Each half keeps the stack's plane lattice, and was shaken and relaxed by r²SCAN, with no search for reconstructions. The energies are single points with 72 k-points and 0.15 eV of smearing, extrapolated to none, each with a search for lower electronic states, which tries other magnetic orders in r²SCAN only. PBEsol and RPBE use r²SCAN's structures, scaled evenly to their own mean volume of the two leads."}, "checks_and_errors": {"resistance": "This method missed its lab check. On sharp joins of 27 pairs of elemental metals, the main method differed from the resistances measured in cold, mostly sputtered multilayers by a factor of 1.8 on average, with 16 too high, and several off by over threefold. A magnet counted by a quarter of the sum of its two spins' resistances. Without the 4 pairs that mix most in those samples the mean factor was 1.6. Where two pairs' measurements differ by over 75%, it ordered them rightly 83% of the time. Through a layer of h-BN it was many orders of magnitude under the one measurement, whose transferred sheet may not have been in clean contact. We found no usable measurement for a conducting liner, a residue or a compound's join. As a second code, SIESTA with TBtrans repeated 88 of our smaller junctions in PBEsol, on the same structures and by the same formula. Of those, 53 had a liner or residue, and 81 were drawn at random. It gave no result on 2 more. It hadn't finished 2 more. Our DFT code's whole resistance differed from SIESTA's by a median 1.9%, and by at most 17%.", "adhesion": "Works of adhesion missed our lab check, on 12 similar pairs, nearly all with Cu. Clean cells at 0 K differed from the measurements, most of which were made hot, by 99% of their size on average (10 too high).", "our_tests_of_these_stacks": "In 12 stacks, longer leads with refined k-points moved the resistance by under 4%, but by 9% through graphene. In eight, denser k-points moved the work by under 1%. Relaxing 4 Å more of each lead moved the work by up to 3%, and the resistance by up to 4% in six joins and by 5, 9 and 21% through three crystalline films. In 12 joins drawn at random, a search of twice the effort from another seed found a form over 0.01 J/m² lower once, by 0.02 J/m². Another orientation can change both values far more. ", "limits": "A real join is often rough, mixed or contaminated. A small repeat has no widely spaced misfit dislocations, and fixes the crystals' orientation and strain."}, "layers_in_r²SCAN": {"lower Ru": {"crystal": "hcp", "surface_cells": 4, "principal_strains_in_the_plane_percent": [-2.2, -2.5], "strain_along_the_normal_percent": 1.3}, "upper Cu3Al": {"crystal": "space group Pmmn", "axes_of_its_indices_A": [4.2, 5.1, 4.5], "surface_cells": 1, "principal_strains_in_the_plane_percent": [2.6, 2.3], "strain_along_the_normal_percent": -1.6, "least_angle_between_its_closest_rows_and_those_of_the_crystal_below_deg": 0}, "atoms_added_to_the_lower_and_the_upper_lead's_perfect_face": [0, 0]}, "resistance": {"by_method": {"r²SCAN": {"specific_resistance_fOhm_m2": 1.31, "conductance_per_fOhm_m2": 0.4795, "perfect_crystal's_ballistic_conductance_per_fOhm_m2": {"lower Ru": 1.73, "upper Cu3Al": 1.02}, "percent_of_channels_reflected": {"lower Ru": 72.2, "upper Cu3Al": 53.0}, "percent_that_must_reflect_for_want_of_a_channel_at_the_same_wavevector_of_this_cell": {"lower Ru": 44.0, "upper Cu3Al": 6.0}, "change_in_the_resistance_on_every_other_k_point_percent": 1.2}, "PBEsol": {"specific_resistance_fOhm_m2": 1.31, "conductance_per_fOhm_m2": 0.4778, "perfect_crystal's_ballistic_conductance_per_fOhm_m2": {"lower Ru": 1.71, "upper Cu3Al": 1.02}, "percent_of_channels_reflected": {"lower Ru": 72.1, "upper Cu3Al": 53.1}, "percent_that_must_reflect_for_want_of_a_channel_at_the_same_wavevector_of_this_cell": {"lower Ru": 44.0, "upper Cu3Al": 7.0}, "change_in_the_resistance_on_every_other_k_point_percent": 1.5}, "LAK": {"specific_resistance_fOhm_m2": 1.3, "conductance_per_fOhm_m2": 0.4814, "perfect_crystal's_ballistic_conductance_per_fOhm_m2": {"lower Ru": 1.73, "upper Cu3Al": 1.02}, "percent_of_channels_reflected": {"lower Ru": 72.2, "upper Cu3Al": 53.0}, "percent_that_must_reflect_for_want_of_a_channel_at_the_same_wavevector_of_this_cell": {"lower Ru": 45.0, "upper Cu3Al": 7.0}, "change_in_the_resistance_on_every_other_k_point_percent": -0.5}}, "range_across_methods_as_percent_of_their_mean": 0.8, "what_it_adds_to_a_via_of_10_by_10_nm_in_r²SCAN_ohm": 13.1, "specific_resistance_if_the_join_scattered_every_electron_at_random_from_r²SCAN's_leads_fOhm_m2": 0.78}, "adhesion": {"lower Ru | upper Cu3Al": {"work_of_adhesion_J_m2": {"r²SCAN": 3.95, "PBEsol": 4.18, "RPBE": 3.19}, "work_functions_of_the_parted_faces_in_r²SCAN_eV": {"lower half": 5.05, "upper half": 4.83}}}, "other_low_forms": [{"r²SCAN_energy_over_the_given_form_J_m2": 0.016, "r²SCAN_specific_resistance_fOhm_m2": 1.25}], "with_copper_for_comparison": {"Cu(111) | Ru(0001)": {"specific_resistance_fOhm_m2": {"r²SCAN": 1.05, "PBEsol": 1.06, "LAK": 1.04}, "work_of_adhesion_J_m2": {"r²SCAN": 3.33, "PBEsol": 3.56, "RPBE": 2.57}}, "Cu(111) | Cu3Al(100)": {"specific_resistance_fOhm_m2": {"r²SCAN": 0.268, "PBEsol": 0.265, "LAK": 0.269}, "work_of_adhesion_J_m2": {"r²SCAN": 3.05, "PBEsol": 3.19, "RPBE": 2.24}}}, "bonds_and_charges_in_r²SCAN": {"lower Ru | upper Cu3Al": {"spacing_of_the_two_first_layers_A": 2.19, "their_ranges_of_heights_A": [0.01, 0.04], "pairs_of_the_two_materials": {"Ru-Al": {"shortest_A": 2.65, "within_3.19_A": {"per_nm2": 12.4, "mean_A": 2.65}}, "Ru-Cu": {"shortest_A": 2.66, "within_3.32_A": {"per_nm2": 37.3, "mean_A": 2.67}}}, "atoms_at_the_interface": {"lower Ru": {"Ru": {"atoms": 4}}, "upper Cu3Al": {"Al": {"atoms": 1}, "Cu": {"atoms": 3}}}}, "the leads' deeper relaxed planes": {"lower Ru": {"Ru": {"atoms": 8}}, "upper Cu3Al": {"Al": {"atoms": 2}, "Cu": {"atoms": 6}}}}, "structure": {"about": "The relaxed slab. Its first 8 atoms and its next 8 are perfect crystal, which the lower and the upper lead continue.", "cell_A": [[4.5805, 0.0, 0.0], [0.0, 5.2735, 0.0], [0.0, 0.0, 33.0]], "atoms_A": [["Ru", 0.001, 0.0, 8.658], ["Ru", 2.291, 1.318, 8.658], ["Ru", 0.001, 2.637, 8.658], ["Ru", 2.291, 3.955, 8.658], ["Ru", 3.816, 3.955, 6.5], ["Ru", 1.526, 0.0, 6.5], ["Ru", 3.816, 1.318, 6.5], ["Ru", 1.526, 2.637, 6.5], ["Al", 2.288, 3.954, 23.465], ["Cu", 2.301, 1.317, 23.465], ["Cu", 4.574, 2.631, 23.465], ["Cu", 4.574, 0.003, 23.465], ["Al", 0.773, 1.317, 25.526], ["Cu", 0.761, 3.954, 25.526], ["Cu", 3.067, 2.64, 25.526], ["Cu", 3.067, 5.268, 25.526], ["Ru", 3.817, 3.955, 15.095], ["Ru", 1.535, 5.26, 15.101], ["Ru", 3.801, 1.318, 15.102], ["Ru", 1.535, 2.651, 15.101], ["Ru", 0.001, 0.0, 12.983], ["Ru", 2.291, 1.318, 12.976], ["Ru", 0.001, 2.636, 12.983], ["Ru", 2.293, 3.955, 12.972], ["Ru", 3.822, 3.956, 10.822], ["Ru", 1.53, 0.001, 10.822], ["Ru", 3.821, 1.319, 10.821], ["Ru", 1.53, 2.637, 10.822], ["Al", 0.764, 1.32, 17.26], ["Cu", 0.772, 3.956, 17.295], ["Cu", 3.054, 2.654, 17.296], ["Cu", 3.055, 5.258, 17.296], ["Al", 2.286, 3.955, 19.364], ["Cu", 2.294, 1.318, 19.35], ["Cu", 4.568, 2.634, 19.341], ["Cu", 4.567, 0.002, 19.342], ["Al", 0.773, 1.325, 21.402], ["Cu", 0.76, 3.961, 21.41], ["Cu", 3.072, 2.647, 21.412], ["Cu", 3.071, 0.001, 21.413]]}, "run_times": ["r²SCAN relaxation of a bulk crystal, in our DFT code (2 atoms): 7 s on 8 vCPUs (AMD EPYC).", "r²SCAN relaxation of a bulk crystal, in our DFT code (8 atoms): 21 s on 16 vCPUs (AMD EPYC).", "r²SCAN relaxation of the bulk crystals on their common plane lattice, in our DFT code (8 atoms): 32 s on 16 vCPUs (AMD EPYC).", "search for the stack's forms with the learned potentials PET-MAD-XS and PET-MAD, 2 runs (40 atoms): 273 s each on 16 vCPUs (AMD EPYC).", "r²SCAN relaxation of the stack, in our DFT code, 6 runs (40 atoms): 87 to 268 s each on 16 vCPUs (AMD EPYC, Intel Xeon).", "r²SCAN single point, in our DFT code, 4 runs (20 to 40 atoms): 232 to 1,208 s each on 16 vCPUs (Intel Xeon).", "r²SCAN relaxation of one of the parted halves, in our DFT code, 2 runs (20 atoms): 30 to 52 s each on 16 vCPUs (Intel Xeon).", "PBEsol relaxation of a bulk crystal, in our DFT code (2 atoms): 10 s on 8 vCPUs (AMD EPYC).", "PBEsol relaxation of a bulk crystal, in our DFT code (8 atoms): 45 s on 16 vCPUs (Intel Xeon).", "PBEsol single point, in our DFT code, 3 runs (20 to 40 atoms): 52 to 261 s each on 16 vCPUs (AMD EPYC, Intel Xeon).", "RPBE relaxation of a bulk crystal, in our DFT code (2 atoms): 7 s on 8 vCPUs (AMD EPYC).", "RPBE relaxation of a bulk crystal, in our DFT code (8 atoms): 24 s on 16 vCPUs (AMD EPYC).", "RPBE single point, in our DFT code, 3 runs (20 to 40 atoms): 55 to 495 s each on 16 vCPUs (AMD EPYC, Intel Xeon).", "r²SCAN transmission in our DFT code, 2 runs (84 atoms): 373 to 555 s each on 32 vCPUs (AMD EPYC 9755, Intel Xeon).", "PBEsol transmission in our DFT code (84 atoms): 589 s on 32 vCPUs (Intel Xeon).", "LAK transmission in our DFT code (84 atoms): 616 s on 32 vCPUs (AMD EPYC 9755)."]}